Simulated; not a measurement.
{"formula": "IrPd3Pt4", "space_group": "I4/mmm", "property": "relaxed structure and formation energy", "method": {"name": "r²SCAN", "program": "dft", "known_error": "On alloys and other crystals with few anions or none in our tests, it missed measured formation enthalpies by 0.05 eV per atom and volumes by 1.5% on average. Its competing phases and elements may have used any of our builds. Put on one zero, their energies agreed within 0.13 meV per atom in nine of ten, but about one magnetic run in fifty ended in another state."}, "notes": ["A learned potential took the relaxation's first steps, and DFT finished it. No distortion of lower symmetry was looked for, except any that an order of spins or orbitals brings, so the crystal may be unstable against one.", "The values with spin–orbit coupling rest on a further run, with no atom moved. All the others leave it out.", "The hull is built from a list of measured and predicted phases of these elements, in the same method. Most of those were relaxed by a learned potential and then loosely by DFT, which in a few left the potential's cell as it was.", "In our tests the cohesive energies of 22 transition metals missed by 0.4 eV per atom on average, and a compound carries its elements' errors in proportion.", "The states at the Fermi level are averaged over about 0.1 eV.", "A label such as Pd1 counts that element's sites, in the structure's order.", "The formation energy is relative to fcc Ir, fcc Pd (ferromagnetic in r²SCAN, unlike the real metal; the moments lower that metal by about 10 meV per Pd atom) and fcc Pt.", "Our list of phases has no other structure of this formula, so none was compared."], "values": {"formation_energy_eV_per_atom": 0.014, "energy_above_hull_meV_per_atom": 46, "cohesive_energy_eV_per_atom": 5.25, "band_gap_eV": 0.0, "states_at_fermi_level_per_eV_per_atom": 1.55, "unenhanced_sommerfeld_coefficient_mJ_per_K2_per_mol_of_atoms": 3.66, "density_g_per_cm3": 17.92, "volume_Å3_per_atom": 14.97, "magnetic_order": "none", "formation_energy_with_spin_orbit_eV_per_atom": 0.007, "band_gap_with_spin_orbit_eV": 0.0, "states_at_fermi_level_with_spin_orbit_per_eV_per_atom": 1.45, "dimensions_of_bonding": 3, "is_polar": false, "nearest_neighbours_Å": {"Ir–Pt": 2.75, "Pd–Pt": 2.75, "Pd–Pd": 2.76}, "neighbours": {"Ir": "8 Pt at 2.75 Å and 4 Pd at 2.76 Å [cuboctahedron]", "Pd1": "8 Pt at 2.75 Å and 4 Ir at 2.76 Å [cuboctahedron]", "Pd2": "4 Pd at 2.76 Å and 8 Pt (4 at 2.78 and 4 at 2.81 Å) [cuboctahedron]", "Pt": "2 Ir at 2.75 Å, 6 Pd (2 at 2.75, 2 at 2.78 and 2 at 2.81 Å) and 4 Pt at 2.76 Å [cuboctahedron]"}, "shortest_distances_of_other_pairs_Å": {"Ir–Ir": 3.9}, "lowest_mixture_of_other_formulas": [{"formula": "Pd3Pt5", "space_group": "R-3m", "share_of_atoms": 0.5, "formation_energy_eV_per_atom": -0.036, "structure_is_from": "Alexandria"}, {"formula": "PdPt", "space_group": "R-3m", "share_of_atoms": 0.375, "formation_energy_eV_per_atom": -0.04, "structure_is_from": "the Materials Project"}, {"formula": "Ir", "share_of_atoms": 0.125}], "energy_above_that_mixture_meV_per_atom": 46}, "structure": {"cell": {"a": 3.897, "c": 15.765}, "sites": [["Ir", "2a", 0, 0, 0], ["Pd", "2b", 0, 0, 0.5], ["Pd", "4e", 0, 0, 0.2483], ["Pt", "8g", 0, 0.5, 0.1228]], "relaxed_in": "r²SCAN", "before_relaxation": {"source": "a calculated one from the Alexandria database", "space_group": "I4/mmm", "cell": {"a": 3.928, "c": 15.926}, "sites": [["Ir", "2a", 0, 0, 0], ["Pd", "2b", 0, 0, 0.5], ["Pd", "4e", 0, 0, 0.2484], ["Pt", "8g", 0, 0.5, 0.1229]]}}, "notes_on_the_results": {"notes": ["No lower state came from starting with parallel or opposed spins. The first, coarse run had moments, which died in the relaxation."]}, "run_times": {"relaxation_and_ground_state": ["The learned potential PET-MAD, first guess at the structure, which DFT may not use (8 atoms): 15 s on 4 vCPUs (AMD EPYC).", "r²SCAN single point, 17 runs: from 8 s (8 atoms, 400 k-points, light settings) to 34 s (8 atoms, 400 k-points, spin-polarised, light settings) on 4 vCPUs (AMD EPYC), summing to 4.9 min.", "r²SCAN single point, 2 runs (16 atoms, spin-polarised, light settings): 17 s (200 k-points) and 27 s (288 k-points) on 16 vCPUs (AMD EPYC).", "r²SCAN relaxation, 2 runs (8 atoms, 400 k-points, spin-polarised, 5 steps): 16 s each on 16 vCPUs (AMD EPYC).", "r²SCAN single point with band energies (8 atoms, 400 k-points, bands at 172 k-points): 24 s on 4 vCPUs (AMD EPYC).", "r²SCAN single point with density of states (8 atoms, 144 k-points, 1,152-point k-mesh for the density of states): 15 s on 4 vCPUs (AMD EPYC).", "r²SCAN+SOC single point with density of states (8 atoms, 144 k-points, 1,152-point k-mesh for the density of states): 19 s on 16 vCPUs (AMD EPYC).", "Together these used 49 vCPU-minutes."]}}